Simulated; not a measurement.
{"material": "amorphous SiO₂/largely crystalline HfO₂ with an oxide layer of 75% Sr and 25% Eu", "family": "dipole layers between amorphous silica and largely crystalline hafnia", "design": {"dopant": "Eu", "codopant": "Sr", "share": 75}, "added_cations_1e14_per_cm2": {"Eu": 1.81, "Sr": 5.44}, "method": "Learned potentials made this structure. NEP89 quenched the two films, and PET-MAD relaxed them, and then, with every mass set to 25 u, melted the middle of the stack at 5000 K, held it at 3200 K for 4.5 ps, cooled it to 1400 K in 9 ps and then to 100 K, and relaxed it. r²SCAN in VASP at 420 eV (PAW, Γ point, dipole correction) then relaxed it for up to 12 steps, towards 0.12 eV/Å. Atoms tagged 0 stayed where the potentials put them, and those tagged 2 moved as one body. A threshold shift is the vacuum step of a blank, which is the same stack with a layer of HfO₂, less this stack's. The learned potential is poor for open 4f shells, so it melted Y in place of Eu, and only the DFT relaxation tells the two apart. There Eu is trivalent, with its 4f electrons held in the core, so their levels are left out of the gap. Our DFT code has no PAW file of Eu, Gd or Yb with 4f in the core, so VASP calculated these cells. The undoped ones are our DFT code's.", "check_against_measurements": "This method missed its check: for six elements, differences between mean shifts were 0.32 V off, where 0.25 was allowed and predicting no change gives 0.44. That supports a large change's direction, and not its size. The other quantities are unchecked. No measured shift was compared for Eu. Measured with Sr alone, in other stacks: the most negative of five caps of unknown dose (Kirsch et al., Applied Physics Letters, 2008), whose shifts were 0.25 to 0.6 V in size (Sivasubramani et al., VLSI Symposium 2007).", "limits": "There is no silicon channel, gate metal or fixed charge, and the layer was put at the interface by hand. The potentials have no explicit long-range electrostatics. PET-MAD's energies favour large dipoles more than r²SCAN's do, so it probably exaggerates differences between layers. The slab's free faces can set its gap. The melt's height is fixed by an assumed volume for each oxide, which the added thickness mostly repeats.", "note": "This is one small glass. Its step scatters from glass to glass by 0.6 to 1.2 V, depending on the layer, so only the mean of many is a prediction. A state's shares are of its weight inside VASP's PAW spheres, and another division would give other shares.", "zero_of_the_shifts": "The blank only adds HfO₂ to HfO₂, which should shift nothing, yet its vacuum step lies 0.26 ± 0.05 V from that of the stack with no layer, for an unknown cause. So the zero of these shifts is unsure by about that much, and those from the blank were mostly more negative than the measured ones.", "threshold_shift_of_all_cells_V": {"mean": -1.008, "standard_error": 0.083, "cells": 128, "mean_from_the_stack_with_no_layer": -0.743}, "r2SCAN": {"vacuum_step_hafnia_less_silica_eV": 0.348, "slab_gap_eV": 3.467, "highest_filled_state_shares": {"O": 0.94, "Si": 0.0, "Hf": 0.06, "Sr": 0.0, "Eu": 0.0}, "lowest_empty_state_shares": {"O": 0.56, "Si": 0.32, "Hf": 0.04, "Sr": 0.03, "Eu": 0.05}, "threshold_shift_V": -2.173, "largest_force_left_eV_per_angstrom": 0.113, "dopants": {"Eu": {"effective_coordination_number": 4.65, "oxygen_bond_angstrom": 2.268, "share_of_its_oxygens_on_Si": 0.22, "share_of_its_oxygens_on_Hf": 0.78}, "Sr": {"effective_coordination_number": 5.31, "oxygen_bond_angstrom": 2.519, "share_of_its_oxygens_on_Si": 0.52, "share_of_its_oxygens_on_Hf": 0.59}}, "Si_O_Si_bridges": 43, "oxygens_on_one_Si": 10, "O_O_bonds": 0}, "structure_from_the_learned_potentials": {"cell_angstrom": [10.5, 10.5, 29.0], "elements": "O Si O O O O O O Si Si O O O Si O O O Si O O Si O O O Si Si O Si Si Si Si O O O O O O Si Si O Si O Si O O O O O Si Si O O O Si O O O Si O O Si O Si O O Si Si O O O O O Hf O O O Hf O O O O O O O O O Hf O Hf O O O O O O O Hf O O O O O Hf O Hf O O O Hf O Hf Hf Hf O O O Hf O Hf Hf O O O Hf Hf O Hf O Hf O O Hf O O O Hf O Hf Hf Hf O Hf O O Sr Eu Sr Sr O O Sr O O O O O O Eu O Sr Sr", "tags": "11000011000111110101000110110001100010001001010111000100100101010110100021211122221122221212212211122111121222221212111121122122212211111212211111111111111111111", "positions_angstrom": [[9.305, 9.323, 12.328], [0.774, 1.179, 9.234], [7.84, 9.416, 5.599], [8.157, 5.403, 7.388], [1.144, 0.239, 5.846], [3.814, 4.537, 5.586], [7.852, 9.062, 10.114], [6.848, 0.798, 9.623], [5.002, 1.686, 6.121], [2.759, 5.348, 6.549], [5.724, 2.92, 5.375], [7.641, 0.849, 13.998], [5.763, 1.306, 12.43], [6.084, 0.39, 13.758], [8.614, 6.819, 11.595], [3.058, 8.226, 10.711], [7.448, 3.324, 8.896], [8.964, 8.337, 11.088], [1.737, 1.59, 7.968], [5.173, 0.789, 15.052], [8.158, 5.497, 5.76], [0.932, 2.723, 5.648], [3.029, 6.828, 5.967], [9.316, 5.039, 9.732], [0.141, 9.987, 13.172], [9.995, 9.21, 8.651], [10.18, 8.363, 10.033], [9.444, 5.325, 11.357], [6.322, 9.556, 6.165], [4.019, 7.942, 6.583], [8.679, 4.283, 8.438], [4.966, 6.123, 10.027], [0.404, 5.582, 12.053], [1.177, 5.092, 6.448], [6.14, 9.698, 7.783], [0.122, 8.522, 5.603], [0.252, 9.283, 14.617], [4.744, 5.787, 8.445], [5.435, 4.437, 5.83], [9.903, 0.354, 8.701], [4.581, 7.61, 10.718], [5.652, 0.36, 5.504], [0.051, 3.935, 6.225], [4.926, 7.249, 12.266], [9.838, 3.474, 7.62], [5.087, 2.499, 10.219], [8.956, 8.503, 7.639], [1.636, 0.01, 9.964], [2.472, 9.734, 11.073], [6.189, 2.209, 9.045], [4.578, 7.365, 8.019], [5.369, 8.294, 5.751], [9.338, 4.465, 5.272], [4.75, 8.034, 13.717], [8.583, 6.984, 5.36], [2.973, 9.179, 6.492], [0.281, 2.264, 10.286], [1.333, 9.26, 6.449], [5.412, 1.902, 7.666], [3.729, 0.244, 11.33], [9.041, 8.372, 6.017], [5.743, 9.331, 13.474], [1.845, 1.586, 6.348], [3.219, 8.25, 14.133], [5.596, 4.886, 7.392], [4.43, 1.711, 11.551], [6.551, 9.688, 9.361], [3.397, 1.702, 5.938], [10.436, 1.075, 13.077], [3.217, 5.222, 8.131], [0.969, 8.95, 8.006], [6.674, 5.241, 5.131], [6.49, 7.825, 23.443], [2.743, 5.102, 14.613], [10.446, 6.086, 23.816], [0.903, 6.503, 15.765], [5.773, 0.127, 16.938], [1.634, 0.506, 18.36], [2.388, 9.582, 23.863], [5.193, 9.574, 23.812], [2.707, 4.327, 22.039], [10.487, 4.338, 21.853], [8.839, 4.065, 18.217], [9.416, 0.991, 18.063], [2.389, 6.077, 23.857], [7.962, 0.828, 22.052], [6.488, 0.826, 23.439], [7.634, 9.579, 23.869], [10.297, 4.263, 19.642], [10.493, 0.829, 21.856], [7.56, 6.418, 16.248], [10.438, 2.59, 23.807], [2.712, 0.827, 22.048], [5.43, 7.035, 14.784], [5.243, 7.819, 21.854], [7.965, 7.832, 22.058], [2.349, 5.228, 16.668], [0.854, 5.144, 18.152], [3.53, 6.799, 17.178], [5.236, 4.324, 21.846], [2.382, 2.582, 23.858], [4.169, 9.632, 20.167], [5.087, 0.951, 19.804], [9.748, 9.576, 20.148], [2.634, 2.342, 18.24], [10.495, 7.843, 21.863], [9.911, 7.85, 17.765], [7.959, 4.333, 22.046], [3.827, 6.076, 22.33], [7.63, 2.579, 23.858], [9.077, 6.082, 22.342], [1.239, 4.331, 23.436], [5.881, 7.305, 16.75], [5.242, 0.821, 21.851], [4.698, 8.961, 17.597], [5.192, 6.07, 23.808], [3.926, 7.772, 19.214], [2.188, 3.107, 16.471], [0.046, 7.817, 19.614], [7.824, 2.721, 14.982], [5.188, 2.577, 23.805], [9.581, 6.109, 20.189], [4.29, 1.184, 17.89], [1.245, 7.832, 23.446], [1.239, 0.831, 23.441], [5.704, 6.364, 18.621], [3.828, 9.578, 22.335], [7.634, 6.075, 23.867], [9.072, 2.582, 22.333], [6.871, 9.083, 16.345], [10.444, 9.59, 23.827], [3.823, 2.578, 22.328], [3.836, 2.535, 20.16], [6.281, 2.949, 19.506], [3.753, 6.02, 20.256], [7.916, 2.283, 18.554], [6.342, 3.707, 14.376], [6.485, 4.326, 23.434], [0.131, 0.872, 19.612], [9.081, 9.582, 22.347], [2.713, 7.83, 22.051], [5.021, 4.603, 19.508], [9.195, 2.477, 20.224], [1.966, 8.033, 19.116], [1.088, 3.132, 12.419], [9.51, 5.721, 16.796], [4.062, 3.067, 14.705], [8.596, 1.628, 11.473], [6.718, 0.425, 18.763], [1.156, 2.747, 19.583], [7.351, 5.783, 13.83], [7.164, 1.905, 16.664], [8.698, 4.114, 12.122], [9.089, 4.175, 15.169], [3.442, 2.656, 12.359], [5.415, 8.872, 10.14], [3.804, 4.184, 18.037], [1.628, 6.716, 13.757], [1.469, 9.459, 12.327], [2.048, 8.777, 16.623], [9.135, 9.676, 16.453]]}, "structure_after_r2SCAN": {"cell_angstrom": [10.5, 10.5, 29.0], "elements": "O Si O O O O O O Si Si O O O Si O O O Si O O Si O O O Si Si O Si Si Si Si O O O O O O Si Si O Si O Si O O O O O Si Si O O O Si O O O Si O O Si O Si O O Si Si O O O O O Hf O O O Hf O O O O O O O O O Hf O Hf O O O O O O O Hf O O O O O Hf O Hf O O O Hf O Hf Hf Hf O O O Hf O Hf Hf O O O Hf Hf O Hf O Hf O O Hf O O O Hf O Hf Hf Hf O Hf O O Sr Eu Sr Sr O O Sr O O O O O O Eu O Sr Sr", "tags": "11000011000111110101000110110001100010001001010111000100100101010110100021211122221122221212212211122111121222221212111121122122212211111212211111111111111111111", "positions_angstrom": [[9.386, 9.314, 12.322], [0.784, 1.186, 9.23], [7.84, 9.416, 5.599], [8.157, 5.403, 7.388], [1.144, 0.239, 5.846], [3.814, 4.537, 5.586], [7.922, 9.162, 10.11], [6.822, 0.839, 9.61], [5.002, 1.686, 6.121], [2.759, 5.348, 6.549], [5.724, 2.92, 5.375], [7.808, 1.143, 13.704], [5.793, 1.511, 12.288], [6.266, 0.625, 13.586], [8.605, 6.836, 11.528], [3.121, 8.249, 10.665], [7.448, 3.324, 8.896], [9.003, 8.36, 11.077], [1.737, 1.59, 7.968], [5.392, 1.022, 14.889], [8.158, 5.497, 5.76], [0.932, 2.723, 5.648], [3.029, 6.828, 5.967], [9.309, 5.055, 9.71], [0.229, 10.046, 13.095], [9.995, 9.21, 8.651], [10.204, 8.34, 10.01], [9.493, 5.359, 11.324], [6.322, 9.556, 6.165], [4.019, 7.942, 6.583], [8.679, 4.283, 8.438], [4.99, 6.128, 10.022], [0.458, 5.689, 11.934], [1.177, 5.092, 6.448], [6.14, 9.698, 7.783], [0.122, 8.522, 5.603], [0.408, 9.448, 14.561], [4.744, 5.787, 8.445], [5.435, 4.437, 5.83], [9.903, 0.354, 8.701], [4.644, 7.632, 10.693], [5.652, 0.36, 5.504], [0.051, 3.935, 6.225], [5.025, 7.372, 12.24], [9.838, 3.474, 7.62], [5.018, 2.592, 10.12], [8.956, 8.503, 7.639], [1.642, 0.007, 9.937], [2.537, 9.762, 11.022], [6.17, 2.245, 9.035], [4.578, 7.365, 8.019], [5.369, 8.294, 5.751], [9.338, 4.465, 5.272], [4.968, 8.32, 13.611], [8.583, 6.984, 5.36], [2.973, 9.179, 6.492], [0.314, 2.313, 10.234], [1.333, 9.26, 6.449], [5.412, 1.902, 7.666], [3.774, 0.304, 11.24], [9.041, 8.372, 6.017], [5.994, 9.559, 13.235], [1.845, 1.586, 6.348], [3.463, 8.658, 14.013], [5.596, 4.886, 7.392], [4.411, 1.805, 11.47], [6.589, 9.728, 9.353], [3.397, 1.702, 5.938], [10.552, 1.127, 12.921], [3.217, 5.222, 8.131], [0.969, 8.95, 8.006], [6.674, 5.241, 5.131], [6.9, 8.291, 23.177], [3.172, 5.466, 14.443], [10.856, 6.552, 23.551], [1.298, 6.823, 15.564], [6.123, 0.498, 16.754], [2.023, 0.947, 18.165], [2.798, 10.048, 23.598], [5.602, 10.04, 23.547], [3.116, 4.793, 21.774], [10.897, 4.804, 21.588], [9.247, 4.475, 17.979], [9.826, 1.459, 17.834], [2.798, 6.543, 23.592], [8.372, 1.294, 21.786], [6.898, 1.291, 23.174], [8.044, 10.045, 23.604], [10.69, 4.7, 19.412], [10.903, 1.295, 21.591], [7.841, 6.809, 16.076], [10.848, 3.056, 23.542], [3.122, 1.293, 21.783], [5.659, 7.381, 14.702], [5.653, 8.285, 21.589], [8.375, 8.298, 21.793], [2.762, 5.612, 16.497], [1.276, 5.572, 17.966], [3.918, 7.201, 17.004], [5.646, 4.79, 21.581], [2.792, 3.047, 23.593], [4.56, 10.119, 19.946], [5.511, 1.429, 19.564], [10.128, 10.028, 19.888], [3.016, 2.753, 18.057], [10.905, 8.309, 21.598], [10.356, 8.289, 17.539], [8.369, 4.799, 21.781], [4.236, 6.542, 22.064], [8.039, 3.045, 23.592], [9.487, 6.548, 22.077], [1.648, 4.797, 23.171], [6.17, 7.704, 16.63], [5.651, 1.287, 21.586], [5.069, 9.368, 17.46], [5.601, 6.536, 23.543], [4.293, 8.247, 19.078], [2.516, 3.498, 16.293], [0.438, 8.268, 19.404], [8.121, 3.05, 14.641], [5.597, 3.043, 23.54], [9.969, 6.558, 19.926], [4.676, 1.609, 17.673], [1.654, 8.298, 23.181], [1.649, 1.297, 23.176], [6.107, 6.77, 18.458], [4.238, 10.044, 22.07], [8.044, 6.541, 23.602], [9.482, 3.048, 22.068], [7.172, 9.455, 16.115], [10.854, 10.056, 23.562], [4.233, 3.044, 22.063], [4.242, 2.998, 19.918], [6.667, 3.382, 19.201], [4.128, 6.451, 20.012], [8.317, 2.717, 18.262], [6.556, 3.99, 14.252], [6.894, 4.792, 23.169], [0.515, 1.333, 19.393], [9.491, 10.048, 22.082], [3.123, 8.296, 21.786], [5.396, 5.028, 19.291], [9.567, 2.919, 19.966], [2.35, 8.5, 18.932], [1.096, 3.268, 12.408], [9.852, 6.139, 16.578], [4.29, 3.318, 14.534], [8.672, 1.648, 11.332], [7.118, 0.849, 18.523], [1.541, 3.187, 19.367], [7.491, 6.105, 13.793], [7.597, 2.213, 16.36], [8.824, 4.096, 12.098], [9.347, 4.522, 14.897], [3.412, 2.728, 12.281], [5.485, 8.866, 10.099], [4.195, 4.591, 17.797], [1.939, 6.995, 13.531], [1.525, 9.428, 12.25], [2.33, 9.121, 16.446], [9.405, 10.107, 16.371]]}, "run_times": ["melt and quench of 2 cells with the learned potential PET-MAD, 64 runs (161 atoms): 1,931 to 5,747 s each on 4 vCPUs (AMD EPYC, Intel Xeon).", "r²SCAN relaxation in VASP, 128 runs (161 atoms): 1,063 to 5,224 s each on 16 vCPUs (AMD EPYC, Intel Xeon).", "HSE06 single point in VASP, 4 runs (161 atoms): 1,303 to 2,457 s each on 16 vCPUs (AMD EPYC, Intel Xeon)."]}